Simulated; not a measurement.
{"formula": "Ag15P4S16Cl3", "space_group": "I-43d", "property": "relaxed structure and formation energy", "method": {"name": "r²SCAN", "program": "dft", "known_error": "On compounds other than oxides and halides in our tests, it missed measured formation enthalpies by 0.06 eV per atom and volumes by 1.6% on average. Its competing phases and elements may have used any of our builds. Put on one zero, their energies agreed within 0.13 meV per atom in nine of ten, but about one magnetic run in fifty ended in another state."}, "notes": ["A learned potential took the relaxation's first steps, and DFT finished it. No distortion of lower symmetry was looked for, except any that an order of spins or orbitals brings, so the crystal may be unstable against one.", "The hull is built from a list of measured and predicted phases of these elements, in the same method. Most of those were relaxed by a learned potential and then loosely by DFT, which in a few left the potential's cell as it was.", "In our tests the cohesive energies of 22 transition metals missed by 0.4 eV per atom on average, and a compound carries its elements' errors in proportion.", "A label such as Ag1 counts that element's sites, in the structure's order.", "Our list of phases has no other structure of this formula, so none was compared.", "r²SCAN puts Cu's and Ag's filled d levels too high, so such a compound's gap is typically 0.6 to 1.1 eV too narrow, and can close."], "structure": {"cell": {"a": 14.917}, "sites": [["Ag", "12a", 0.375, 0, 0.25], ["Ag", "48e", 0.033, 0.3774, 0.1611], ["P", "16c", 0.2002, 0.2002, 0.2002], ["S", "16c", 0.0289, 0.0289, 0.0289], ["S", "48e", 0.0224, 0.1033, 0.656], ["Cl", "12b", 0.875, 0, 0.25]], "relaxed_in": "r²SCAN", "before_relaxation": {"source": "a measured one from the Crystallography Open Database", "space_group": "I-43d", "cell": {"a": 14.838}, "sites": [["Ag", "12a", 0.375, 0, 0.25], ["Ag", "48e", 0.0337, 0.3792, 0.1606], ["P", "16c", 0.1996, 0.1996, 0.1996], ["S", "16c", 0.0281, 0.0281, 0.0281], ["S", "48e", 0.022, 0.1041, 0.6554], ["Cl", "12b", 0.875, 0, 0.25]]}}, "values": {"formation_energy_eV_per_atom": -0.328, "energy_above_hull_meV_per_atom": 3, "cohesive_energy_eV_per_atom": 3.16, "band_gap_eV": 1.73, "gap_is_direct": false, "least_direct_gap_eV": 1.82, "density_g_per_cm3": 4.73, "volume_Å3_per_atom": 21.84, "magnetic_order": "none", "dimensions_of_bonding": 3, "is_polar": false, "nearest_neighbours_Å": {"P–S": 2.03, "Ag–S": 2.52, "Ag–Cl": 2.64}, "neighbours": {"Ag1": "4 S at 2.59 Å [AgS₄ tetrahedron]", "Ag2": "3 S (1 at 2.52, 1 at 2.54 and 1 at 2.59 Å) and 1 Cl at 2.64 Å [AgS₃Cl, with angles of 99 to 132°]", "P": "4 S (1 at 2.03 and 3 at 2.07 Å)", "S1": "1 P at 2.03 Å and 3 Ag at 2.59 Å", "S2": "1 P at 2.07 Å and 3 Ag (1 at 2.52, 1 at 2.54 and 1 at 2.59 Å)", "Cl": "4 Ag at 2.64 Å"}, "shortest_distances_of_other_pairs_Å": {"Ag–Ag": 3.75}, "lowest_mixture_of_other_formulas": [{"formula": "Ag3PS4", "space_group": "Pmn2_1", "share_of_atoms": 0.526, "formation_energy_eV_per_atom": -0.266, "structure_is_from": "the Materials Project"}, {"formula": "Ag5PS4Cl2", "space_group": "Amm2", "share_of_atoms": 0.474, "formation_energy_eV_per_atom": -0.403, "structure_is_from": "the Materials Project"}], "energy_above_that_mixture_meV_per_atom": 3}, "measured": ["Measured at an unlisted temperature: a = 14.838 Å (Jörgens and Mewis, Solid State Sciences, 2007; COD 1509632). The relaxed volume is 1.6% larger. In the measured cell, the relaxed fractional coordinates put every atom within 0.03 Å of its measured place.", "Measured: volume 21.49 Å³/atom (diffraction)."], "notes_on_the_results": {"notes": ["Through its 4 S, Ag1 shares corners with 8 Ag (Ag–S–Ag 94 to 104°) and 4 P. Through its 3 S and 1 Cl, Ag2 shares corners with 9 Ag (Ag–S/Cl–Ag 93 to 127°) and 3 P. Through its 4 S, P shares corners with 12 Ag.", "The formation energy is relative to fcc Ag, black P (measured enthalpies usually start from red P or else from white P, which lies higher), orthorhombic S₈ and Cl₂ molecules.", "The relaxed crystal is itself among the listed phases, one from the Materials Project, and the Materials Project or the COD lists a sample in its space group.", "No moments survive from a start with parallel spins.", "The band gap is indirect, from a point near k = (0.67, 0, 0) to Γ. At their nearest, the two edges' k-points lie 0.28 Å⁻¹ apart. The least direct gap lies at Γ. Here k is in the reciprocal axes of the conventional cell."]}, "run_times": {"relaxation_and_ground_state": ["The learned potential PET-MAD, first guess at the structure, which DFT may not use (76 atoms): 20 s on 4 vCPUs (AMD EPYC).", "r²SCAN single point, 2 runs (76 atoms): 23 s (3×3×3 k-mesh) and 29 s (2×2×2 k-mesh, spin-polarised) on 16 vCPUs (Intel Xeon).", "r²SCAN relaxation (76 atoms, 2×2×2 k-mesh, 7 steps): 59 s on 16 vCPUs (Intel Xeon).", "r²SCAN single point with band energies, 2 runs (76 atoms, 2×2×2 k-mesh): 39 s (bands at 8 k-points) and 2.1 min (bands at 18 k-points) on 16 vCPUs (Intel Xeon).", "Together these used 75 vCPU-minutes."]}}